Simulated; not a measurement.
{"formula": "LiYb(CO3)2", "space_group": "C2/c", "property": "electric field gradients and quadrupole couplings", "method": {"name": "r²SCAN", "program": "dft", "known_error": "In our tests on 74 crystals, none a known magnet or with a U, 83 quadrupole couplings lay typically 10% from the measured ones, but small ones can be far off, and in four salts with nearly degenerate d orbitals Fe's Mössbauer splittings were mostly 1.6 to 3 times too large."}, "notes": ["The gradients are for atoms at rest. Vzz is the tensor's principal value of largest size. A coupling is the size of eQVzz/h, for the isotope's tabulated quadrupole moment Q (Stone, IAEA, INDC(NDS)-0833, 2021). A site's number counts its element's sites in the structure's order.", "Spin–orbit coupling is left out, which can move the gradients at and beside Yb. In our tests it moved some heavy elements' by next to nothing, and Bi's in Bi₂Se₃ by over half.", "The gradients are those of the magnetic state, whose order, uneven filling of the orbitals or slight distortion can give a site a gradient or an asymmetry that the structure's symmetry forbids. Where it makes a site's atoms differ, the largest is given. An NQR line leaves out the hyperfine field of that order, which would split it.", "The remaining notes are on the crystal's structure and ground state.", "r²SCAN binds trivalent Yb too weakly, by about 0.6 eV for each Yb atom beyond its usual error, and divalent YbCl₂ by 0.4, in our tests against measurement. It also puts Yb's filled 4f levels too high, which narrows the gap of a compound of divalent Yb or closes it.", "Beside the open 4f shell of trivalent Ce, Eu or Yb, the gap in r²SCAN usually opens at the 4f levels, and was 4 to 8 times too narrow in our tests on five oxides.", "r²SCAN can choose the wrong magnetic order, or give one to a crystal that really has none."], "caution": "Some of these results are doubtful; see the notes after them.", "values": {"sites": {"Li": {"Vzz_1e21_V_per_m2": -0.158, "asymmetry": 0.39, "Vzz_axis": "at 25° to its shortest bond (to O)", "isotope": "7Li", "quadrupole_coupling_size_MHz": 0.153, "highest_NQR_line_MHz": 0.078}, "Yb": {"Vzz_1e21_V_per_m2": null}, "C": {"Vzz_1e21_V_per_m2": 3.05, "asymmetry": 0.07}, "O1": {"Vzz_1e21_V_per_m2": 12.4, "asymmetry": 0.96, "isotope": "17O", "quadrupole_coupling_size_MHz": 7.68, "highest_NQR_line_MHz": 2.04}, "O2": {"Vzz_1e21_V_per_m2": 11.4, "asymmetry": 0.63, "isotope": "17O", "quadrupole_coupling_size_MHz": 7.08, "highest_NQR_line_MHz": 1.99}, "O3": {"Vzz_1e21_V_per_m2": 11.3, "asymmetry": 0.68, "isotope": "17O", "quadrupole_coupling_size_MHz": 6.98, "highest_NQR_line_MHz": 1.95}}}, "structure": {"cell": {"a": 9.585, "b": 7.551, "c": 6.675, "beta": 123.56}, "sites": [["Li", "4e", 0, 0.2484, 0.25], ["Yb", "4e", 0, 0.8089, 0.25], ["C", "8f", 0.2285, 0.4504, 0.6303], ["O", "8f", 0.1177, 0.3312, 0.5638], ["O", "8f", 0.1183, 0.0729, 0.1899], ["O", "8f", 0.1994, 0.4025, 0.0198]], "relaxed_in": "r²SCAN", "starting_structure": "a guess, made by putting other elements into another crystal's structure, and relaxing or resizing it with learned potentials"}, "ground_state": {"method": "r²SCAN", "program": "dft", "energy_above_hull_meV_per_atom": 0, "magnetic_order": "antiferromagnetic"}, "notes_on_the_results": {"notes": ["In 10²¹ V/m², Vzz comes out as +9.89 (asymmetry 0.18) at Yb. That isn't given as a value, since the f shell may be partly filled, and this calculation can't be relied on for which of its orbitals are filled.", "Where the asymmetry is near 1, Vzz's sign and axis say little."]}, "run_times": {"this_property": ["r²SCAN single point with electric field gradients (20 atoms, 192 k-points, spin-polarised): 97 s on 16 vCPUs (Intel Xeon)."]}}